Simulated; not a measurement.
{"formula": "Rb2KVF6", "space_group": "C2/m", "property": "band gap", "method": {"name": "HSE06, without phonons or spin–orbit coupling", "program": "dft", "known_error": "In our tests on 44 magnetic insulators of 3d metals, HSE06 missed the measured gap, mostly an edge of absorption, by 0.7 eV on average, and was usually too wide."}, "notes": ["The least direct gap is taken within one spin.", "Excitations within a partly filled d shell can absorb light far below this gap.", "Coordinates of k are in the reciprocal axes of the conventional cell.", "The remaining notes are on the crystal's structure and ground state.", "r²SCAN+U can choose the wrong magnetic order, or give one to a crystal that really has none.", "With a U, an order of the d orbitals can distort a crystal far more than it really does."], "caution": "The crystal's structure or ground state is in some doubt; see the notes after the results.", "structure": {"cell": {"a": 10.818, "b": 6.192, "c": 6.372, "beta": 125.36}, "sites": [["Rb", "4i", 0.2466, 0, 0.7453], ["K", "2a", 0, 0, 0], ["V", "2d", 0, 0.5, 0.5], ["F", "4i", 0.2843, 0, 0.2267], ["F", "8j", 0.0316, 0.2786, 0.3181]], "relaxed_in": "r²SCAN+U (U = 1 eV on V)", "starting_structure": "a measured one from the Crystallography Open Database"}, "values": {"band_gap_eV": 3.68, "gap_type": "indirect", "valence_top_at": "zone-boundary point k = (1, 0, 0)", "conduction_bottom_at": "Γ", "least_direct_gap_eV": 3.72, "least_direct_gap_at": "zone-boundary point k = (1, 0, 0)", "sizes_of_the_largest_moments_within_atomic_spheres_μB": {"V": 1.55}}, "ground_state": {"method": "r²SCAN+U", "program": "dft", "energy_above_hull_meV_per_atom": 0, "band_gap_eV": 1.85, "magnetic_order": "ferromagnetic", "kind_of_order_is_decided_in_this_method": false}, "notes_on_the_results": {"notes": ["Both edges belong to the majority spin.", "The remaining notes are on the crystal's structure and ground state.", "The crystal's relaxation began in space group Fm-3m with 10 atoms in the primitive cell, and didn't keep that symmetry.", "The magnetic order is undecided, since the lowest states are too close to rank with confidence."]}, "run_times": {"this_property": ["HSE06 single point with band energies (10 atoms, 48 k-points, bands at 4 k-points, spin-polarised): 46 s on 16 vCPUs (AMD EPYC)."]}}